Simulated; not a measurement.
{"formula": "CeAu2In", "space_group": "Fm-3m", "property": "magnetic ground state among collinear orders", "method": {"name": "r²SCAN", "program": "dft", "known_error": "On compounds of Ce, Yb and the actinides in our tests, it told rightly whether a magnet has a net moment or is an antiferromagnet in 29 of 41, and gave moments to 30 of 43 that have no magnetic order."}, "notes": ["The moments are spins alone, and a site's is that within a sphere whose radius is about 0.4 of its atom's shortest bond.", "The values with spin–orbit coupling rest on a further run, with no atom moved and the spins started along c. All the others leave it out. A small change in Ce's spin doesn't show that the coupling matters little.", "r²SCAN leaves the 4f electron of trivalent Ce at the Fermi level, which can make an insulator a metal. A partly filled 4f shell has several states in r²SCAN, and a calculation can end in one that is up to 0.1 eV per atom above the lowest.", "r²SCAN can give a metal moments that are too large, or that the real one lacks, and can choose the wrong order.", "The moment on Ce is the spin alone, without the orbital moment, which opposes the spin and is usually larger."], "caution": "Some of these results are doubtful; see the notes after them.", "values": {"magnetic_order": "antiferromagnetic", "kind_of_order_is_decided_in_this_method": false, "net_moment_μB_per_formula_unit": 0.0, "site_moments_μB": {"Ce": [0.92, -0.92]}, "with_spin_orbit": {"sizes_of_spin_moments_μB": {"Ce": 0.89}}, "without_it_on_the_same_k_points": {"sizes_of_spin_moments_μB": {"Ce": 0.91}}, "list_of_orders": [{"order": "the ground state's order (spins opposed in 2/3 of the Ce–Ce pairs at 5.03 Å and none at 7.12 Å)", "energy_meV_per_magnetic_atom": -2.8}, {"order": "spins opposed in half of the Ce–Ce pairs at 5.03 Å and all at 7.12 Å", "energy_meV_per_magnetic_atom": -1.2}, {"order": "parallel spins", "energy_meV_per_magnetic_atom": 0}, {"order": "spins opposed in 1/3 of the Ce–Ce pairs at 5.03 Å and 1/3 at 7.12 Å", "energy_meV_per_magnetic_atom": 0.5}]}, "structure": {"cell": {"a": 7.119}, "sites": [["Ce", "4a", 0, 0, 0], ["Au", "8c", 0.25, 0.25, 0.25], ["In", "4b", 0.5, 0.5, 0.5]], "relaxed_in": "r²SCAN", "starting_structure": "a measured one from the Crystallography Open Database"}, "ground_state": {"method": "r²SCAN", "program": "dft", "energy_above_hull_meV_per_atom": 1}, "notes_on_the_results": {"notes": ["By their coarse meshes of k-points, the list's energies can be several meV off.", "One compound that might be among its lowest competing phases, Ce₂Au₃In₅ (space group Pnma, with 80 atoms in its primitive cell), went uncalculated, so the energy above the hull may be too low.", "The magnetic order is undecided, since the lowest states are too close to rank with confidence. One of them has a net moment of 1.0 μB per formula unit, and the values are for another. Spins are opposed in 2/3 of the Ce–Ce pairs at 5.03 Å and in none at 7.12 Å. The spins form alternating (100) layers, 3.6 Å apart.", "This is the lowest state found from six collinear starts. The list's distances and energies, per Ce, are from rougher runs with fewer k-points, on the structure relaxed from parallel spins. With the full k-points, and relaxed only where that promised a gain, this state lies 2.3 meV per Ce below parallel spins. Relaxing this order promised next to no gain, so its structure is the one to which the parallel start relaxed. The list leaves out further states, from +89 up."]}}